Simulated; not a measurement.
{"formula": "MgZnGa14", "space_group": "Cmmm", "property": "orbital make-up of the electronic states", "method": {"name": "r²SCAN, with Löwdin's projections of the states", "program": "our DFT code", "known_error": "In our tests on 61 crystals, our DFT code and VASP agreed within 0.05 eV on a centre and 1 point on a share nine times in ten, but another choice of orbitals often changes a share by 10 to 60% of itself, and typically moves a centre by 0.1 eV, or by 0.3 for an early metal's d and 0.7 for a metal's p."}, "notes": ["Our DFT code projects the states on free atoms' orbitals, made orthogonal by Löwdin's method, and our own script averages over energy, so counts and shares are approximate.", "A shell's centre is the mean energy of the middle 80% of its filled states, over all its element's atoms, and its marks are the means around their 10% and 90% points. Its count includes its share of the bonds, so a formally empty shell has one too.", "In our tests against measurement (in arXiv:1505.05245 and arXiv:2007.11150), r²SCAN put the d states of Zn and Cd 1.6 to 3.2 eV too high.", "Energies are from the Fermi level, and states are counted down to −17 eV. A shell may have gaps between its marks, so its centre is a mean and needn't be a level. Weight in a distant band can pull a mark far out, and the centre too.", "Densities of states are of both spins, and are converged to about 5%, except beside narrow peaks and in dips. Those at the Fermi level are averaged over about 0.1 eV, so beside a steep edge they take in its tail.", "The rest of the states lies in shells that aren't named, such as most elements' outer s, or in no orbital, as between the atoms. Most metals' empty p shells aren't projected on, so their neighbours' counts and shares take in part of that weight."], "values": {"filled_shells": {"Zn 3d": {"electrons_per_atom": 10.0, "centre_eV": -7.78, "lower_mark_eV": -8.0, "upper_mark_eV": -7.3}, "Ga 4s": {"electrons_per_atom": 1.3, "centre_eV": -5.35, "lower_mark_eV": -10.1, "upper_mark_eV": -1.1}, "Ga 4p": {"electrons_per_atom": 1.9, "centre_eV": -4.41, "lower_mark_eV": -9.4, "upper_mark_eV": -0.8}}, "states_at_the_fermi_level_per_eV_per_atom": 0.36, "mean_states_per_eV_per_atom_in_ranges_from_the_fermi_level": {"−1.5 to 0 eV": 0.35, "−0.3 to 0 eV": 0.33, "0 to 0.3 eV": 0.38, "0 to 1.5 eV": 0.37}, "shares_at_the_fermi_level_percent": {"Ga 4p": 63, "Ga 4s": 29, "the rest": 8}, "states_at_the_fermi_level_per_eV_per_atom_of_its_element": {"Zn 3d": 0.011, "Ga 4s": 0.12, "Ga 4p": 0.26}}, "structure": {"cell": {"a": 8.213, "b": 8.454, "c": 8.127}, "sites": [["Mg", "2a", 0, 0, 0], ["Zn", "2b", 0.5, 0, 0], ["Ga", "2c", 0.5, 0, 0.5], ["Ga", "2d", 0, 0, 0.5], ["Ga", "4e", 0.25, 0.25, 0], ["Ga", "4f", 0.25, 0.25, 0.5], ["Ga", "8n", 0, 0.2531, 0.2473], ["Ga", "8o", 0.2553, 0, 0.249]], "relaxed_in": "r²SCAN", "starting_structure": "a calculated one from the Alexandria database"}, "ground_state": {"method": "r²SCAN", "program": "our DFT code", "energy_above_hull_meV_per_atom": 126, "magnetic_order": "none"}, "notes_on_the_results": {"notes": ["Within 1.5 eV of the Fermi level the density of states, per eV and atom and averaged over about 0.1 eV, is highest (0.40) at +1.05 eV. Within 1.5 eV of the Fermi level it is lowest (0.29) at −0.30 eV."]}, "run_times": {"this_property": ["Our DFT code, r²SCAN single point with density of states (16 atoms, 180 k-points, 968-point k-mesh for the density of states): 34 s on 16 vCPUs (AMD EPYC)."]}}